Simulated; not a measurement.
{"formula": "InAs", "space_group": "F-43m", "property": "a dopant's or impurity's charge states, levels and formation energy", "of": {"defect": "Si on In's site"}, "series": ["Guests on In's site in InAs (F-43m)", "Si on In's site in different crystals"], "results": {"r²SCAN+rVV10": {"method": {"name": "r²SCAN+rVV10 supercell at one k-point, searched from several starting structures in PBEsol, corrected for its size, and set against HSE06's band edges, with the energies of the states that are stable or nearly so from a larger supercell of 128 atoms at four k-points", "program": "VASP 6.6.1 for the supercells and the alignment of the band edges, and our DFT code for the host's permittivities, gap in HSE06 and competing phases, with our own scripts for the search, the relaxations and the size correction", "known_error": "As it's run here, 16 levels of single donors were 0.12 eV from measured ones on average, or 39% of their mean depth. It gave no value for 4 more, which may be the harder ones. For impurities of all sorts it missed our pass mark in Ge, since it lacked over a fifth of the levels and it often mistook the change from one guest to another: 29 levels were 24% of the gap off on average, and mostly too high. The tests of the method as it's run here weren't blind: the calculation, and our rules for which values count, were refined after results on those cases had been seen, though nothing was fitted to them. With earlier builds and no larger supercell, a blind test missed our pass mark on 20 donors, whose depths were 0.15 eV from measured ones on average (75% of the mean depth). Formation energies were checked only for 8 interstitial 3d metals in Si, and were 0.43 eV (16%) from measured ones on average, and mostly too low.", "formation_energies": "They are VASP's, all lowered by 0.01 eV, which is our DFT code's difference from it on single points at a charge of +1, each with its own elements. That is because VASP's PAW files here are lighter."}, "values": {"host_band_gap_in_HSE06_eV": 0.43, "stable_charges": [1, 0], "transition_levels": [{"charges": "+1/0", "rests_on": "a hydrogen-like model with r²SCAN's band mass", "above_valence_band_eV": 0.42, "below_conduction_band_eV": 0.0, "kind": "shallow donor"}], "formation_energy_with_fermi_level_at_valence_band_top_eV": {"+1": -0.13, "0": 0.29}, "formation_energy_with_fermi_level_in_mid_gap_eV": 0.08, "growth_for_these_energies": {"favours_the_defect": "most", "chemical_potentials_from_elements_at_0_K_eV": {"Si": -0.14, "In": -0.64}, "in_equilibrium_with": ["solid SiAs (structure by analogy)"]}}, "bader_charges": {"method": "Bader's partition of r²SCAN+rVV10's density in our DFT code, on VASP's structures and spins, in units of e. They are usually much smaller than formal charges.", "by_the_cell's_charge": {"+1": {"guest": 1.06, "atom_that_it_replaces": 0.84, "nearest_neighbours": [{"element": "As", "count": 4, "mean_charge": -0.83, "in_the_perfect_crystal": -0.84}]}}}, "second_code": {"method": "Our DFT code repeated the stable states in r²SCAN+rVV10 as single points on VASP's structures and spins, with its own PAW files and its own energies of the elements. It then searched each for a lower electronic state, with the spin free and the atoms held. The structures, the band edges, any change in a larger supercell and any hydrogen-like estimate are taken from the first calculation, so those aren't checked.", "formation_energy_from_the_elements_in_mid_gap": {"VASP_eV": 0.59, "dft_eV": 0.58, "difference_as_percent": -1.5}, "search_by_charge": {"+1": "It found no state more than 0.05 eV lower."}}}, "HSE06": {"method": {"name": "HSE06 supercell at one k-point, with the atoms relaxed from where r²SCAN+rVV10 left them after a search in PBEsol, and corrected for its size, with r²SCAN+rVV10's changes of energy in a larger supercell of 128 atoms at four k-points", "program": "Our DFT code, after the semilocal runs in VASP 6.6.1, with our own scripts for the search, the relaxations and the size correction", "known_error": "As it's run here, 19 levels of single donors were 0.10 eV from measured ones on average, or 32% of their mean depth. It gave no value for 1 more, which may be the harder ones. For impurities of all sorts it missed our pass mark in Ge, since it lacked over a fifth of the levels and it often mistook the change from one guest to another: 30 levels were 24% of the gap off on average, and mostly too high. The tests of the method as it's run here weren't blind: the calculation, and our rules for which values count, were refined after results on those cases had been seen, though nothing was fitted to them. With an earlier build of VASP, no larger supercell and the atoms held, a blind test missed our pass mark on 20 donors, whose depths were 0.13 eV from measured ones on average (59% of the mean depth)."}, "values": {"host_band_gap_eV": 0.43, "stable_charges": [1, 0], "transition_levels": [{"charges": "+1/0", "rests_on": "a hydrogen-like model with r²SCAN's band mass", "above_valence_band_eV": 0.43, "below_conduction_band_eV": 0.0, "kind": "shallow donor"}]}}, "DD-RSH-CAM": {"method": {"name": "DD-RSH-CAM supercell at one k-point, with the atoms relaxed from where r²SCAN+rVV10 left them after a search in PBEsol, and corrected for its size, with r²SCAN+rVV10's changes of energy in a larger supercell of 128 atoms at four k-points", "program": "Our DFT code, after the semilocal runs in VASP 6.6.1, with our own scripts for the search, the relaxations and the size correction", "known_error": "As it's run here, 20 levels of single donors were 0.15 eV from measured ones on average, or 50% of their mean depth, and mostly too deep. For impurities of all sorts it missed our pass mark in Ge, since it lacked over a fifth of the levels and it often mistook the change from one guest to another: 30 levels were 23% of the gap off on average, and mostly too high. The tests of the method as it's run here weren't blind: the calculation, and our rules for which values count, were refined after results on those cases had been seen, though nothing was fitted to them. With an earlier build of VASP, no larger supercell and the atoms held, a blind test missed our pass mark on 17 donors, whose depths were 0.19 eV from measured ones on average (79% of the mean depth)."}, "values": {"host_band_gap_eV": 0.53, "stable_charges": [1, 0], "transition_levels": [{"charges": "+1/0", "rests_on": "a hydrogen-like model with r²SCAN's band mass", "above_valence_band_eV": 0.53, "below_conduction_band_eV": 0.0, "kind": "shallow donor"}]}}}, "agreement": "The functionals r²SCAN+rVV10, HSE06 and DD-RSH-CAM agree that this defect can turn positive (a donor level), and that it is stable at a charge of +1 and 0. A level counts here however deep it is, and needn't dope the crystal. The one level that can be compared is (+1/0): r²SCAN+rVV10, HSE06 and DD-RSH-CAM make it shallow by the same hydrogen-like model, and differ by 2% of the gap. These results aren't independent: the hybrids start from r²SCAN+rVV10's structures and spins, or from each other's, and try no other charge, and r²SCAN+rVV10 takes HSE06's band edges.", "formation_energy_from_the_elements_in_mid_gap": {"about": "The guest comes from its element at 0 K, and any atom that it replaces returns to its own, so no compound limits their chemical potentials. The Fermi level is in the middle of HSE06's gap, and each method has its own lowest charge there. The elements have r²SCAN's structures and magnetic orders in each method, but for weak moments and moves worth under 0.05 eV, and any change that r²SCAN found in a larger supercell is added in each. Unless it's noted otherwise, the r²SCAN and rev-vdW-DF2 values are VASP's, shifted by our DFT code's difference from it on single points in r²SCAN. The HSE06 value comes from the same code and supercells as its levels, with no dispersion forces. The rev-vdW-DF2 value comes from single points in VASP on r²SCAN's structures and spins, at each charge within 0.5 eV of the lowest in r²SCAN. HSE06's and rev-vdW-DF2's formation energies haven't been checked against measurements.", "r²SCAN+rVV10": {"program": "VASP, shifted towards our DFT code", "charge": 1, "energy_eV": 0.58}, "HSE06": {"program": "our DFT code", "charge": 1, "energy_eV": 0.47, "by_charge_with_fermi_level_at_valence_band_top_eV": {"+1": 0.26}}, "rev-vdW-DF2": {"program": "VASP, shifted towards our DFT code", "charge": 1, "energy_eV": 0.18}, "agreement": {"on_the_sign": "they agree", "spread_eV": 0.4, "spread_as_percent_of_the_mean_size": 98}}, "explaining_quantities": {"about": "These are for the first supercell, and the charges that came out stable, except those whose energy is only an estimate. Each functional relaxes from the last one's structure, and stops once it's predicted to gain under 8 meV more (16 in r²SCAN, after its first step), so distances may be a few hundredths of an Å off its own minimum, or still the last one's. One k-point can split bonds that should be equal, by as much as 6% for a soft centre in a narrow gap, and so a splitting of that size doesn't show a real distortion. A guest's move off its site may be false too. Orbitals are Kohn–Sham ones at the supercell's one k-point, which misses the band edges, and count from that functional's own valence-band top with no correction for the cell's charge, so they aren't transition levels. The nearest atoms needn't all be bonded.", "host_band_edges_on_r²SCAN+rVV10's_structure_with_the_mean_potentials_aligned": {"r²SCAN+rVV10": {"valence_band_top_eV": 0.0, "conduction_band_bottom_eV": 0.13}, "HSE06": {"valence_band_top_eV": -0.16, "conduction_band_bottom_eV": 0.26}}, "host_static_permittivity_in_HSE06_principal_values": [14.7, 14.7, 14.7], "r²SCAN+rVV10": {"moments_and_shares": "within VASP's atomic spheres", "nearest_atoms_of_the_replaced_atom_Å": {"As": [2.63, 2.63, 2.64, 2.64]}, "by_charge": {"+1": {"no_atom_moved_in_this_functional": true, "nearest_atoms_Å": {"As": [2.42, 2.43, 2.43, 2.43]}, "guest_off_its_site_Å": 0.02, "largest_move_of_a_host_atom_Å": 0.22, "the_cell's_moment_μB": 0, "highest_filled_orbital": {"eV": -0.15, "percent_on_the_guest": 0}, "lowest_empty_orbital": {"eV": 1.19, "percent_on_the_guest": 12}}}}, "HSE06": {"moments_and_shares": "Hirshfeld's and Voronoi's, in our DFT code", "nearest_atoms_of_the_replaced_atom_Å": {"As": [2.63, 2.63, 2.64, 2.64]}, "by_charge": {"+1": {"no_atom_moved_in_this_functional": true, "nearest_atoms_Å": {"As": [2.42, 2.43, 2.43, 2.43]}, "guest_off_its_site_Å": 0.02, "largest_move_of_a_host_atom_Å": 0.22, "the_cell's_moment_μB": 0, "highest_filled_orbital": {"eV": -0.21, "percent_on_the_guest": 1}, "lowest_empty_orbital": {"eV": 1.6, "percent_on_the_guest": 10}}}}, "DD-RSH-CAM": {"moments_and_shares": "Hirshfeld's and Voronoi's, in our DFT code", "nearest_atoms_of_the_replaced_atom_Å": {"As": [2.63, 2.63, 2.64, 2.64]}, "by_charge": {"+1": {"no_atom_moved_in_this_functional": true, "nearest_atoms_Å": {"As": [2.42, 2.43, 2.43, 2.43]}, "guest_off_its_site_Å": 0.02, "largest_move_of_a_host_atom_Å": 0.22, "the_cell's_moment_μB": 0, "highest_filled_orbital": {"eV": -0.2, "percent_on_the_guest": 1}, "lowest_empty_orbital": {"eV": 1.64, "percent_on_the_guest": 11}}}}}, "structure": {"host": {"relaxed_in": "r²SCAN+rVV10", "relaxed_by": "our DFT code", "cell": {"a": 6.082}, "sites": [["In", "4a", 0, 0, 0], ["As", "4c", 0.25, 0.25, 0.25]], "starting_structure": "a measured one from the Crystallography Open Database"}, "defect_in_r²SCAN+rVV10": {"supercell_vectors_Å": [[9.123, 0.0, -9.123], [0.0, 9.123, -9.123], [9.123, 9.123, 0.0]], "the_16_nearest_atoms_from_the_guest_by_charge_Å": {"+1": [["As", 1.39, 1.41, 1.39], ["As", -1.39, 1.41, -1.39], ["As", -1.41, -1.39, 1.41], ["As", 1.41, -1.39, -1.41], ["In", -3.02, -3.0, -0.02], ["In", -0.02, -3.01, -3.02], ["In", 3.03, -3.0, 0.03], ["In", 0.03, -3.0, 3.03], ["In", -3.02, 0.0, -3.02], ["In", 3.02, 0.06, -3.02], ["In", -3.02, 0.06, 3.02], ["In", 3.02, 0.0, 3.03], ["In", -3.02, 3.04, 0.03], ["In", 0.03, 3.04, -3.02], ["In", 3.02, 3.04, -0.03], ["In", -0.03, 3.04, 3.02]]}}}, "notes": {"on all the methods": ["Charges from +1 to −1 were calculated, in a supercell of 54 atoms whose images lie 12.9 Å apart. There, at one mean-value k-point, away from Γ, VASP relaxed 13 defect structures with PBEsol, and then, with r²SCAN+rVV10, the best at each charge that the defect held. A relaxation stops, often at its first step in the second functional, once it is predicted to gain under 4 meV more in the first or 8 meV in the second (16 after its first step), and that gain is counted. One that runs out of steps may have up to 50 meV left. The size correction (after Kumagai and Oba) uses a static permittivity of 14.7, from our DFT code's perturbation theory with HSE06. Of the structures in PBEsol, 4 began from random distortions, at a charge of +1. Where PBEsol left other forms near the best there, the lowest few were relaxed in r²SCAN+rVV10 too. That stage found no clearly lower state that is counted.", "At a charge of +1, it has 4 As at 2.43 Å, where In had 4 As at 2.63 Å.", "With so narrow a gap in r²SCAN the bands are far from parabolic, so the band mass is rough, and so is a shallow level's depth.", "Only the nearest neighbours are listed, so longer bonds may be left out.", "Every value leaves out spin–orbit coupling, which in r²SCAN+rVV10 narrows the host's gap by 0.11 eV (80%).", "The host was relaxed with its symmetry kept. On a coarser k-mesh that both codes took, VASP's gap with the supercell's PAW files differs from our DFT code's in HSE06 by −0.006 eV (−1.5%), and in DD-RSH-CAM by −0.042 eV (−7.8%). The conduction-band bottom is set by our DFT code's gap, so depths below it from VASP's cells would change by as much against VASP's own.", "DD-RSH-CAM's share of exact exchange comes from the electronic permittivity in HSE06, since r²SCAN nearly closes the gap, and wasn't made self-consistent. Fitted to the screening in the random-phase approximation on r²SCAN's bands, its inverse range is 1.17 Å⁻¹.", "Spin–orbit coupling closes the host's gap in r²SCAN, or nearly does, and may invert its bands, so that gap's change may understate how far the edges move.", "The search can still miss a lower structure. In 91 settled defects of a random sample, twelve further random starting structures at each charge that they held lowered the least energy at some Fermi level by over 0.1 eV in 11, in r²SCAN's first supercell. The median of those falls was 0.4 eV (17% of the gap), and the largest 1.9 eV. Counting unstable charges too, 27 of 424 states fell by over 0.1 eV. This record's values include no such further random structures.", "To scale any error here, 0.1 eV is 23% of this crystal's gap in HSE06. The tests and other runs of ours that the methods' notes cite mostly used earlier builds of the programs."], "on r²SCAN+rVV10": ["Aligned by the mean electrostatic potential, HSE06's valence-band top lies 0.16 eV below r²SCAN+rVV10's, and its conduction-band bottom 0.14 eV above r²SCAN+rVV10's, whose gap is 0.13 eV with the supercell's settings. Unless it is said below, a deep level stays put while those edges move, so its depth changes by that edge's shift.", "With r²SCAN+rVV10, VASP also relaxed the states that are stable or nearly so in a larger supercell, of 128 atoms whose images lie 17.2 Å apart, and corrected them likewise. That changed their energies by −0.09 eV at +1. In that cell they and the perfect crystal were last relaxed with four k-points in place of one, which by itself changed their energies by up to 0.01 eV. The results include those changes, while the structures are the first cell's. Any other charge takes the change of the nearest one that was repeated. Counting from the valence-band top, the first cell alone gave (+1/0) shallow, under 0.01 eV from the conduction-band bottom by a hydrogen-like model.", "The level (+1/0) is shallow: no deeper state of its electron was found by a search that began in PBEsol, and a hydrogen-like model with a calculated band mass of 0.046 free-electron masses binds it by under 0.01 eV.", "With the Fermi level at the valence-band top, the formation energy is 2.87 eV at a charge of −1. By these runs that charge is never stable, and in a larger cell the defect may not keep it.", "With the Fermi level less than 0.13 eV above the valence-band top its energy is below zero, so it would form until it had pushed the Fermi level back.", "The chemical potentials rest on energies at 0 K in r²SCAN+rVV10, by our DFT code, of the elements, the host and any competing phases, each relaxed within its symmetry and searched for lower magnetic states in small cells. Those phases were picked from lists of known and predicted crystals by earlier calculations and learned potentials' estimates, so one may have been missed. Unmeasured cells that seem to be only the host with a little of the guest weren't counted.", "The formation energy depends only on the difference between the two chemical potentials, and other pairs may give the same.", "The potentials depend on a compound of which our lists have no measured structure. If it isn't really so stable, the defect would usually cost less."], "on HSE06": ["Our DFT code then relaxed the perfect cell and three of the defect's structures in HSE06, on the same lattice but without dispersion forces. The perfect cell's atoms hardly moved. The valence-band top is the perfect cell's highest level, moved by HSE06's step from its k-point to the true top, and the gap of 0.4 eV is HSE06's by our DFT code.", "At each structure's end our DFT code searched for a lower electronic state, with the net spin free. The atoms were held in that search, so it can miss a state that is lower only once they have moved. For the states that count it found none more than 0.03 eV lower.", "With r²SCAN+rVV10, VASP also relaxed the states that are stable or nearly so in a larger supercell, of 128 atoms whose images lie 17.2 Å apart, and corrected them likewise. That changed their energies by −0.09 eV at +1. In that cell they and the perfect crystal were last relaxed with four k-points in place of one, which by itself changed their energies by up to 0.01 eV. HSE06 wasn't run in that cell, and its energies at those charges are given the same changes. Any other charge takes the change of the nearest one that was repeated.", "As the Fermi level rises through the gap, the defect's charge goes from +1 to 0. (+1/0) is shallow: no deeper state of its electron was found, and a hydrogen-like model with a calculated band mass of 0.046 free-electron masses binds it by under 0.01 eV. No negative state was found to be stable in the gap.", "Counting from the valence-band top, the study from r²SCAN+rVV10's energies, in the same gap, has (+1/0) shallow, under 0.01 eV from the conduction-band bottom by a hydrogen-like model.", "The defect's own relaxation in HSE06 gained 0.00 eV at +1, 0.01 eV at 0 and 0.01 eV at −1.", "A shallow level's depth isn't the hybrid's own, since the model takes the mass and permittivity that the study in r²SCAN used."], "on DD-RSH-CAM": ["Our DFT code then relaxed the perfect cell and three of the defect's structures in DD-RSH-CAM, on the same lattice but without dispersion forces. The perfect cell's atoms hardly moved. The valence-band top is the perfect cell's highest level, moved by DD-RSH-CAM's step from its k-point to the true top, and the gap of 0.5 eV is DD-RSH-CAM's by our DFT code. DD-RSH-CAM's share of exact exchange falls from 100% at short range to 8% at long range, which is the inverse of the crystal's electronic permittivity, and is half way between at 0.4 Å.", "At each structure's end our DFT code searched for a lower electronic state, with the net spin free. The atoms were held in that search, so it can miss a state that is lower only once they have moved. For the states that count it found none more than 0.03 eV lower.", "With r²SCAN+rVV10, VASP also relaxed the states that are stable or nearly so in a larger supercell, of 128 atoms whose images lie 17.2 Å apart, and corrected them likewise. That changed their energies by −0.09 eV at +1. In that cell they and the perfect crystal were last relaxed with four k-points in place of one, which by itself changed their energies by up to 0.01 eV. DD-RSH-CAM wasn't run in that cell, and its energies at those charges are given the same changes. Any other charge takes the change of the nearest one that was repeated.", "As the Fermi level rises through the gap, the defect's charge goes from +1 to 0. (+1/0) is shallow: no deeper state of its electron was found, and a hydrogen-like model with a calculated band mass of 0.046 free-electron masses binds it by under 0.01 eV. No negative state was found to be stable in the gap.", "Counting from the valence-band top, the study from r²SCAN+rVV10's energies, in HSE06's gap of 0.4 eV, has (+1/0) shallow, under 0.01 eV from the conduction-band bottom by a hydrogen-like model.", "The defect's own relaxation in DD-RSH-CAM gained 0.00 eV at +1, 0.00 eV at 0 and 0.01 eV at −1.", "A shallow level's depth isn't the hybrid's own, since the model takes the mass and permittivity that the study in r²SCAN used."]}, "run_times": ["HSE06 single point, with a search for lower states, in our DFT code (54 atoms): 255 s on 8 vCPUs (AMD EPYC).", "HSE06 relaxation, with a search for lower states, in our DFT code, 3 runs (54 atoms): 146 to 806 s each on 8 vCPUs (AMD EPYC).", "HSE06 band edges of the host in our DFT code (2 atoms): 5 s on 16 vCPUs (AMD EPYC).", "HSE06 relaxation, with a search for lower states, in our DFT code (54 atoms): 15 s on one H200.", "DD-RSH-CAM single point, with a search for lower states, in our DFT code (54 atoms): 230 s on 8 vCPUs (AMD EPYC).", "DD-RSH-CAM relaxation, with a search for lower states, in our DFT code, 4 runs (54 atoms): 110 to 856 s each on 8 vCPUs (AMD EPYC, Intel Xeon).", "DD-RSH-CAM band edges of the host in our DFT code (2 atoms): 8 s on 16 vCPUs (AMD EPYC).", "HSE06 single point of a reference in our DFT code, 2 runs (1 to 2 atoms): 7 to 15 s each on 8 vCPUs (AMD EPYC).", "r²SCAN+rVV10 single point, with a search for lower states, in our DFT code, 2 runs (54 atoms): 44 to 47 s each on 8 vCPUs (AMD EPYC).", "r²SCAN+rVV10 single point of a reference in our DFT code, 2 runs (1 to 2 atoms): 3 s each on 8 vCPUs (AMD EPYC)."]}